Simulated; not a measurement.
{"step": "SiC* → C* + Si*", "face": "tetragonal MoSi₂(112)", "about": "Part of a survey of atoms and small clusters of C, B, Si and P, some with N or O, which a precursor or co-reactant might leave in the thermal atomic layer deposition of MoSi2 on itself. The slab was cut from the crystal at rev-vdW-DF2's lattice (a = 3.215, c = 7.867 Å), and is 8.3 Å thick, with its lowest 57% of atoms held and Si outermost. In rev-vdW-DF2 it had the lowest surface energy of 19 endings of 9 low-index faces that aren't polar, each in its smallest cell, at chemical potentials midway between those of the film's equilibria with its two neighbouring solids. In rev-vdW-DF2's tests of this slab with Cl, CO and an adatom, a finer k-mesh than the energies' moved an energy of adsorption by up to 0.02 eV (1.8%), a wider cell (where the site was the same) by 0.03 eV (2.3%), and more held layers by 0.09 eV (7.4%), where the percentages are of those energies' mean size. Its outer atoms shift off their symmetric places, in patterns that lie within 0.02 eV a cell of one another. The film is taken to be this form of the crystal, though it may grow in another, or be amorphous.", "method": "Plane-wave PAW DFT in our DFT code. rev-vdW-DF2 made the structures and vibrations, from starts that learned potentials proposed, and r²SCAN+rVV10, optB88-vdW and RPBE are single points on those structures. optB88-vdW is close kin to rev-vdW-DF2, so their agreement shows little, and RPBE has no dispersion, so it binds large fragments too weakly. A star marks what is adsorbed. Each fragment is alone in its cell on a clean face, where a film that grows is crowded and rough. Energies are electronic, with no zero-point energy unless they say so. The slab is Mo24Si60, with its lowest 48 atoms held, in a cell of 1.24 nm² by 22.5 Å, with a dipole correction. Its k-mesh is 2×2 shifted for structures and 3×3 for energies, which are extrapolated from a Gaussian smearing of 0.2 eV. Each energy had a search for lower electronic states. rev-vdW-DF2's also tested for a magnet, and the other methods have spin only where it found one. Wavenumbers are with the slab held still, so by the reduced mass the stretch of a bond to one of its atoms is too low, by up to about half where that atom is much the lighter. Reactants and products are each at their lowest found, and apart, from runs that aren't among those timed here. Atoms count as bonded within 1.22 times the sum of their covalent radii plus 0.1 Å, and hollows of different stacking aren't told apart.", "search": "The learned potential PET-MAD began 18 scans and 40 guesses with the bonds half made, and refined the lowest, which it also tried at 24 other places. Another learned potential climbed from 32 copies of the lowest tops. DFT tried 3 of the lowest paths, and a lower one may exist. Moves between sites and conformers are taken to be faster than the step. One calculator jumped between all these structures, which is the likely cause of any warning on its trajectory's energy.", "known_errors": ["Against 15 barriers of small molecules on Ru, Rh, Ir and NiAl, derived from measurements (three are those of functionals that match molecular beams, one of them RPBE), the mean absolute error was 0.41 eV (46% of the mean size) in rev-vdW-DF2, 0.50 (55%) in r²SCAN+rVV10, 0.35 (39%) in optB88-vdW and 0.16 (18%) in RPBE. On average rev-vdW-DF2 put the 7 from the gas 0.56 eV (77%) too low, the 5 splittings on the surface 0.29 eV (31%) too low and the 3 recombinations 0.28 eV (22%) too high. In rev-vdW-DF2, 29 differences between them of over 0.2 eV (0.87 on average) were 58% off, and 86% had the right sign. So rev-vdW-DF2 missed our pass mark (0.2 eV and 25%, with differences under 50% off and 85% right in sign). RPBE met it. Trends between faces are barely tested. No measured case had a halogen, a precursor or a large ligand, or was on Mo or a silicide.", "No measured case had B, Si, P, a bare cluster or a C–C scission, and the error in an energy of formation grows with each atom.", "A random 162 steps were searched again on PET-MAD alone, about three times as hard and from another seed. In rev-vdW-DF2 its top was over 0.1 eV lower (about 14% of a typical barrier) in 24, and that much higher in 11. Only 10 of the lower ones were converged saddles that lead to the products, and those were at most 0.5 eV lower.", "As a test of the program alone, VASP made r²SCAN+rVV10 single points on the same structures for 1099 steps of smaller fragments without spin. Its barriers differed from our DFT code's by a mean 0.004 eV (0.6% of their mean size), and by at most 0.03."], "outcome": "The top is a saddle that was converged on DFT's forces, with a negative curvature along its mode. DFT relaxations from its two sides gave the structures before and after it. Those could stop at 0.05 eV/Å, so either may be a shelf and no true minimum.", "top_above_the_reactants_eV": {"rev-vdW-DF2": 1.1, "r²SCAN+rVV10": 1.24, "optB88-vdW": 1.14, "RPBE": 1.11, "range": "0.14 eV, 12% of their mean size (0.14 eV without RPBE)"}, "reaction_energy_eV": {"rev-vdW-DF2": 0.76, "r²SCAN+rVV10": 0.82, "optB88-vdW": 0.81, "RPBE": 0.72, "range": "0.10 eV, 13% of their mean size (0.06 eV without RPBE)", "signs": "agree"}, "rates": {"about": "By transition-state theory, at kT/h over the highest in free energy of the top and the two sides, with no tunnelling, diffusion or count of equivalent paths. Where two fragments meet, a constant is per site, and is to be multiplied by both coverages. The adsorbate's atoms vibrate harmonically on a rigid slab, with imaginary modes and those under 50 cm⁻¹ raised to that, which understates the entropy of what is loosely bound.", "°C": [200, 300, 400], "forward": {"rev-vdW-DF2_zero_point_change_to_the_top_eV": -0.03, "rev-vdW-DF2_prefactor_over_the_top_at_300_°C_per_s": "5.7e+12", "log10_rate_constant_per_s": {"rev-vdW-DF2": [1.2, 3.3, 4.7], "r²SCAN+rVV10": [-0.2, 2.1, 3.7], "optB88-vdW": [0.9, 3.0, 4.5], "RPBE": [1.2, 3.2, 4.7], "range": [1.4, 1.2, 1.0], "range_without_RPBE": [1.4, 1.2, 1.0]}}, "backward": {"rev-vdW-DF2_zero_point_change_to_the_top_eV": -0.01, "rev-vdW-DF2_prefactor_over_the_top_at_300_°C_per_s": "3.7e+12", "log10_rate_constant_per_s": {"rev-vdW-DF2": [9.0, 9.7, 10.1], "r²SCAN+rVV10": [8.2, 9.0, 9.5], "optB88-vdW": [9.2, 9.8, 10.2], "RPBE": [8.5, 9.2, 9.7], "range": [1.0, 0.8, 0.7], "range_without_RPBE": [1.0, 0.8, 0.7]}}}, "in_rev-vdW-DF2": {"apart": {"SiC*": "C to 1 Mo and 2 Si; Si to 1 Mo and 2 Si", "C*": "C to 1 Mo and 2 Si", "Si*": "Si to 1 Mo and 4 Si"}, "along_the_path": {"before": {"eV_against_the_top_on_the_structures_mesh": -1.08, "parting_C1–Si2_Å": 1.9, "bonded": "C to 1 Mo and 2 Si; Si to 1 Mo and 2 Si"}, "top": {"eV_against_the_top_on_the_structures_mesh": 0.0, "parting_C1–Si2_Å": 2.84, "bonded": "C to 1 Mo and 2 Si; Si to 1 Mo and 3 Si"}, "after": {"eV_against_the_top_on_the_structures_mesh": -0.2, "parting_C1–Si2_Å": 3.6, "bonded": "C to 1 Mo and 2 Si; Si to 1 Mo and 5 Si"}}, "at_the_top": {"bonds_to_the_slab_Å": {"C1–Si(s)": [1.8, 1.82], "C1–Mo(s)": [2.22], "Si2–Si(s)": [2.36, 2.6, 2.93], "Si2–Mo(s)": [2.73]}, "bader_charge_e": -1.78, "bader_charges_e": {"C1": -1.97, "Si2": 0.18}, "work_function_eV": {"clean": 4.58, "with_it": 4.8}, "d_band_centre_of_the_bonded_atoms_when_clean_eV": -0.28, "largest_move_of_a_slab_atom_Å": 0.61, "wavenumbers_cm-1": "142i 202 285 345 497 755", "structure_Å": "C1 0.00 0.00 0.59; Si2 0.17 -2.80 1.04; Mo(s) -0.09 -1.29 -1.22; Si(s) -1.06 1.11 -0.34; Si(s) 1.76 0.21 0.16; Si(s) 0.67 -3.70 -1.70; Si(s) 2.26 -2.13 -0.37; Si(s) -1.99 -2.63 0.10"}}, "doubts": ["Some of these results are doubtful; see the notes after them."], "notes_on_the_results": {"doubts": ["SiC* moves distant atoms of the slab by up to 0.53 Å, so its energy may include a change of the face itself.", "C* moves distant atoms of the slab by up to 0.43 Å, so its energy may include a change of the face itself.", "The top moves distant atoms of the slab by up to 0.53 Å, so its energy may include a change of the face itself."]}, "run_times": ["a search for a fragment's poses with the learned potential PET-MAD (86 atoms): 244 s on 16 vCPUs (AMD EPYC).", "a search for a step's saddles with the learned potential PET-MAD (86 atoms): 406 s on 16 vCPUs (AMD EPYC).", "rev-vdW-DF2 search for a saddle and its ends in our DFT code, with the learned potential PET-MAD choosing the steps, 2 runs (86 atoms): 321 to 497 s each on 16 vCPUs (AMD EPYC, Intel Xeon).", "rev-vdW-DF2 relaxation of a slab in our DFT code (84 atoms): 23 s on 16 vCPUs (AMD EPYC).", "rev-vdW-DF2 single point on a slab in our DFT code, with a search for lower electronic states, 3 runs (84 to 86 atoms): 14 to 187 s each on 16 vCPUs (AMD EPYC).", "r²SCAN+rVV10 single point on a slab in our DFT code, with a search for lower electronic states, 2 runs (84 to 86 atoms): 67 to 281 s each on 16 vCPUs (AMD EPYC, Intel Xeon).", "optB88-vdW single point on a slab in our DFT code, with a search for lower electronic states, 2 runs (84 to 86 atoms): 36 to 85 s each on 16 vCPUs (AMD EPYC, Intel Xeon).", "RPBE single point on a slab in our DFT code, with a search for lower electronic states, 2 runs (84 to 86 atoms): 15 to 95 s each on 16 vCPUs (AMD EPYC, Intel Xeon).", "searches for saddles and their ends with a learned potential, and not DFT (86 atoms): 21 s on one shared H100.", "rev-vdW-DF2 force constants of an adsorbate by finite differences in our DFT code (86 atoms): 185 s on 16 vCPUs (Intel Xeon)."]}